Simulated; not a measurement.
{"formula": "Tl2CoMnCl6", "space_group": "P-1", "property": "refractive index and optical absorption", "method": {"name": "r²SCAN+U by independent particles, moved to HSE06's gap, without excitons, local fields, phonons or spin–orbit coupling", "program": "dft", "known_error": "We have no test on magnets, and in our tests on 54 other crystals with direct gaps over 1.2 eV, it missed the refractive index measured below the gap by 3% on average."}, "notes": ["In a magnet one shift for all transitions is crude, and those within an ion's own shell, which colour many such crystals, are missing. If p, d or f levels of Tl form a band edge, spin–orbit coupling mixes them, which can brighten a weak or forbidden transition, though not one that parity forbids.", "The onsets share the error of HSE06's gap. In our tests on 44 magnetic insulators of 3d metals, HSE06 missed the measured gap, mostly an edge of absorption, by 0.7 eV on average, and was usually too wide.", "Coordinates of k are in the reciprocal axes of the conventional cell.", "The remaining notes are on the crystal's structure and ground state.", "In our tests on five chlorides and bromides, the gap in r²SCAN with a U was up to 1.5 eV too narrow.", "r²SCAN+U can choose the wrong magnetic order, or give one to a crystal that really has none."], "structure": {"cell": {"a": 6.964, "b": 6.993, "c": 7.003, "alpha": 119.92, "beta": 119.38, "gamma": 90.03}, "sites": [["Tl", "2i", 0.2499, 0.7481, 0.5], ["Co", "1a", 0, 0, 0], ["Mn", "1e", 0.5, 0.5, 0], ["Cl", "2i", 0.2103, 0.269, 0.9865], ["Cl", "2i", 0.2479, 0.2617, 0.4933], ["Cl", "2i", 0.2822, 0.7891, 0.0149]], "relaxed_in": "r²SCAN+U (U = 2.3 eV on Co and 1.7 eV on Mn)", "starting_structure": "a calculated one from the Alexandria database"}, "values": {"refractive_index_at_long_wavelengths": 1.98, "electronic_permittivity": 3.92, "refractive_index_at_589_nm": 2.03, "birefringence_at_long_wavelengths": 0.007, "birefringence_at_589_nm": 0.008, "abbe_number": 27, "onset_of_direct_absorption_at_1_per_μm_eV": 4.05, "onset_above_band_gap_eV": 0.08, "onset_of_direct_absorption_at_10_per_μm_eV": 4.64, "direct_absorption_at_589_nm_per_μm": 0, "efficiency_of_an_ideal_solar_cell_0.5_μm_thick_by_direct_absorption_percent": 0.0}, "ground_state": {"method": "r²SCAN+U", "program": "dft", "energy_above_hull_meV_per_atom": 16, "magnetic_order": "ferrimagnetic"}, "notes_on_the_results": {"notes": ["Every transition is moved up by 0.96 eV, which makes the least direct gap 4.04 eV, as in HSE06. The band gap in HSE06 is 3.97 eV, and without phonons nothing is absorbed between the two.", "The transition across r²SCAN+U's least direct gap, at a point near k = (0.3, 0.16, −0.36), is weak: its Kane energy 2|p|²/m is 0.03 eV, as a mean over polarisations. The first transition at that point whose mean Kane energy is 1 eV or more lies 2.49 eV higher.", "The polarisations' onsets lie close together: their spread, from where one reaches 1 per μm to where all do, is 0.06 eV.", "Up to 11 eV, the mean ε₂, smoothed by 0.1 eV, has peaks of 2.2 at 4.8 eV and 7.9 at 7.1 eV."]}, "run_times": {"this_property": ["HSE06 single point with band energies (10 atoms, 3×3×3 k-mesh, bands at 11 k-points, spin-polarised): 59 s on 16 vCPUs (Intel Xeon).", "r²SCAN+U single point with independent-particle optics (10 atoms, 210 k-points, 105-point k-mesh for the optics, 107 bands, k·p interpolation between the k-points, spin-polarised): 2.0 min on 16 vCPUs (Intel Xeon).", "r²SCAN+U single point with independent-particle optics (10 atoms, 210 k-points, 1 k-point for the optics, 31 empty bands, spin-polarised): 97 s on 16 vCPUs (Intel Xeon).", "Together these used 74 vCPU-minutes."]}}